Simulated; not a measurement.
{"material": "amorphous SiO₂/largely crystalline HfO₂ with an oxide layer of 50% Bi and 50% Ca", "family": "dipole layers between amorphous silica and largely crystalline hafnia", "design": {"dopant": "Ca", "codopant": "Bi", "share": 50}, "added_cations_1e14_per_cm2": {"Bi": 3.63, "Ca": 3.63}, "method": "Learned potentials made this structure. NEP89 quenched the two films, and PET-MAD relaxed them, and then, with every mass set to 25 u, melted the middle of the stack at 5000 K, held it at 3200 K for 4.5 ps, cooled it to 1400 K in 9 ps and then to 100 K, and relaxed it. r²SCAN at 500 eV (PAW, Γ point, dipole correction) then relaxed it for up to 12 steps, towards 0.12 eV/Å. Atoms tagged 0 stayed where the potentials put them, and those tagged 2 moved as one body. The undoped stacks' and crystalline oxides' values were calculated beforehand in the DFT code, with the same PAW files. A threshold shift is the vacuum step of a blank, which is the same stack with a layer of HfO₂, less this stack's.", "check_against_measurements": "This method missed its check: for six elements, differences between mean shifts were 0.32 V off, where 0.25 was allowed and predicting no change gives 0.44. That supports a large change's direction, and not its size. The other quantities are unchecked. No measured shift was compared for Bi. No measured shift was compared for Ca.", "limits": "There is no silicon channel, gate metal or fixed charge, and the layer was put at the interface by hand. The potentials have no explicit long-range electrostatics. PET-MAD's energies favour large dipoles more than r²SCAN's do, so it probably exaggerates differences between layers. The slab's free faces can set its gap. The melt's height is fixed by an assumed volume for each oxide, which the added thickness mostly repeats.", "note": "This is one small glass. Its step scatters from glass to glass by 0.6 to 1.2 V, depending on the layer, so only the mean of many is a prediction. A state's shares are as the DFT code divides it among the atoms, and another division would give other shares.", "zero_of_the_shifts": "The blank only adds HfO₂ to HfO₂, which should shift nothing, yet its vacuum step lies 0.26 ± 0.05 V from that of the stack with no layer, for an unknown cause. So the zero of these shifts is unsure by about that much, and those from the blank were mostly more negative than the measured ones.", "threshold_shift_of_all_cells_V": {"mean": -0.897, "standard_error": 0.081, "cells": 127, "mean_from_the_stack_with_no_layer": -0.626}, "r2SCAN": {"vacuum_step_hafnia_less_silica_eV": -0.029, "slab_gap_eV": 2.902, "highest_filled_state_shares": {"Si": 0.0, "O": 0.95, "Hf": 0.05, "Ca": 0.0, "Bi": 0.0}, "lowest_empty_state_shares": {"Si": 0.03, "O": 0.43, "Hf": 0.04, "Ca": 0.03, "Bi": 0.47}, "threshold_shift_V": -1.804, "largest_force_left_eV_per_angstrom": 0.099, "dopants": {"Bi": {"effective_coordination_number": 3.42, "oxygen_bond_angstrom": 2.167, "share_of_its_oxygens_on_Si": 0.64, "share_of_its_oxygens_on_Hf": 0.36}, "Ca": {"effective_coordination_number": 4.97, "oxygen_bond_angstrom": 2.396, "share_of_its_oxygens_on_Si": 0.69, "share_of_its_oxygens_on_Hf": 0.38}}, "Si_O_Si_bridges": 37, "oxygens_on_one_Si": 22, "O_O_bonds": 0}, "structure_from_the_learned_potentials": {"cell_angstrom": [10.5, 10.5, 29.0], "elements": "Si O O O O Si O Si O O O O O O O O Si O O O O Si Si O Si Si Si Si O O O O O O O O O Si O O O Si Si O O O Si O Si Si Si Si O O Si O O O O O O O Si Si O O Si Si O Si O O Hf O O O Hf O O Hf O Hf Hf Hf O O O Hf Hf Hf O O O O O O O O O O O Hf O Hf Hf O O O Hf Hf O Hf O Hf O O O O O Hf Hf O O O O O Hf O O O O Hf Hf O Hf O O O O O O O Hf Hf Ca O O Bi Bi O Bi Bi Ca O Ca O O O O Ca O O", "tags": "111110011001101000000000011101110111111111001001100110110110101100000001212111111121211212121212122122221121111111212222212221112212211122221222111111111111111111", "positions_angstrom": [[1.652, 9.493, 11.284], [5.23, 3.608, 10.683], [8.083, 9.484, 12.783], [2.236, 8.015, 10.971], [4.244, 0.065, 10.373], [8.188, 0.898, 6.735], [1.486, 5.811, 5.086], [3.21, 10.207, 13.905], [8.392, 6.368, 12.891], [5.612, 6.841, 7.082], [10.018, 4.666, 8.345], [7.946, 2.733, 10.031], [9.519, 6.878, 17.808], [2.063, 1.444, 7.706], [8.799, 9.158, 10.248], [3.98, 1.221, 5.757], [5.26, 0.381, 6.328], [0.76, 6.857, 7.401], [5.217, 0.581, 7.928], [10.128, 4.132, 5.839], [8.543, 2.496, 7.061], [6.962, 6.324, 7.881], [1.515, 7.2, 5.995], [6.756, 0.891, 5.923], [4.861, 9.972, 9.037], [1.718, 6.446, 11.17], [9.452, 2.21, 10.401], [8.833, 1.285, 16.178], [9.312, 0.175, 5.761], [1.583, 5.784, 9.67], [5.976, 6.432, 11.78], [0.244, 6.617, 11.818], [3.102, 7.544, 6.209], [0.192, 9.383, 11.984], [2.528, 10.298, 12.397], [6.277, 1.621, 11.791], [6.288, 9.363, 9.67], [8.017, 6.274, 17.83], [1.539, 10.432, 9.958], [10.294, 1.667, 9.124], [6.533, 5.531, 9.19], [1.347, 1.785, 15.155], [1.259, 4.335, 5.799], [4.125, 8.691, 8.344], [2.749, 5.572, 12.04], [7.865, 5.227, 7.016], [2.407, 1.551, 6.076], [6.332, 5.446, 14.173], [6.962, 5.576, 12.739], [0.943, 5.465, 8.222], [9.067, 4.085, 7.094], [7.77, 9.147, 9.014], [0.578, 6.386, 19.943], [0.387, 9.993, 7.625], [9.197, 9.856, 11.651], [7.376, 4.102, 12.138], [1.448, 0.438, 5.38], [9.224, 0.972, 11.472], [3.573, 8.741, 14.393], [7.754, 7.709, 8.314], [10.309, 3.288, 11.257], [8.077, 10.421, 8.08], [6.718, 2.989, 11.108], [9.991, 6.478, 13.237], [0.643, 8.482, 5.442], [5.111, 9.277, 6.004], [0.287, 9.986, 6.002], [4.492, 8.036, 6.887], [2.027, 2.975, 5.342], [0.948, 0.635, 8.626], [1.867, 4.512, 7.302], [0.104, 5.121, 13.907], [8.433, 9.632, 22.376], [8.52, 9.645, 20.379], [4.552, 9.626, 23.862], [6.082, 2.626, 19.925], [2.215, 9.986, 18.751], [8.325, 4.693, 18.345], [7.66, 2.388, 15.975], [5.328, 7.513, 19.89], [4.506, 3.519, 14.985], [7.121, 9.537, 17.919], [0.598, 0.871, 23.473], [5.486, 4.96, 15.913], [7.318, 0.884, 22.092], [7.279, 7.564, 18.676], [9.14, 1.589, 17.765], [5.849, 0.878, 23.486], [4.072, 8.129, 16.302], [3.19, 6.116, 22.382], [8.205, 10.315, 15.818], [1.743, 9.618, 23.9], [9.136, 9.582, 18.139], [4.552, 6.12, 23.863], [10.227, 1.477, 15.322], [1.744, 6.116, 23.9], [1.4, 2.686, 13.775], [6.997, 6.132, 23.914], [1.747, 2.617, 23.899], [3.513, 4.382, 18.186], [4.602, 4.376, 21.898], [0.6, 7.869, 23.477], [4.598, 0.874, 21.901], [0.599, 4.369, 23.476], [2.35, 2.718, 18.351], [3.462, 9.762, 20.24], [4.555, 2.628, 23.855], [6.093, 5.726, 19.943], [9.742, 0.578, 19.553], [9.596, 7.937, 19.631], [1.922, 2.63, 16.373], [4.959, 0.857, 19.741], [3.505, 6.089, 20.255], [9.834, 4.664, 19.831], [9.845, 0.883, 21.889], [3.443, 2.596, 20.203], [9.849, 7.877, 21.893], [4.602, 7.868, 21.904], [9.802, 9.632, 23.847], [5.849, 4.378, 23.488], [8.435, 6.132, 22.381], [7.156, 6.18, 16.487], [7.32, 7.88, 22.096], [6.998, 2.63, 23.908], [6.995, 9.63, 23.905], [0.612, 9.335, 19.746], [4.84, 4.268, 19.744], [6.441, 0.959, 18.063], [2.071, 0.869, 22.085], [9.803, 6.127, 23.855], [8.87, 2.619, 20.059], [8.433, 2.633, 22.377], [3.188, 9.62, 22.383], [4.401, 7.426, 18.194], [7.441, 2.788, 18.323], [0.932, 4.075, 18.779], [9.847, 4.38, 21.892], [2.076, 7.867, 22.092], [7.32, 4.385, 22.097], [2.072, 4.368, 22.086], [2.433, 8.862, 17.165], [9.806, 2.628, 23.849], [5.851, 7.876, 23.49], [3.188, 2.62, 22.378], [2.675, 4.767, 14.246], [4.555, 0.589, 13.694], [5.824, 9.123, 16.404], [8.122, 8.407, 14.723], [9.831, 3.231, 13.303], [2.181, 0.422, 14.95], [4.768, 5.652, 10.274], [2.171, 6.148, 18.551], [5.385, 1.608, 15.787], [1.088, 1.193, 18.922], [3.946, 1.821, 11.719], [8.661, 6.212, 20.369], [5.883, 3.809, 17.579], [3.924, 6.201, 15.733], [5.912, 9.53, 19.591], [5.913, 9.978, 11.994], [10.066, 7.714, 14.28], [3.664, 0.979, 18.145]]}, "structure_after_r2SCAN": {"cell_angstrom": [10.5, 10.5, 29.0], "elements": "Si O O O O Si O Si O O O O O O O O Si O O O O Si Si O Si Si Si Si O O O O O O O O O Si O O O Si Si O O O Si O Si Si Si Si O O Si O O O O O O O Si Si O O Si Si O Si O O Hf O O O Hf O O Hf O Hf Hf Hf O O O Hf Hf Hf O O O O O O O O O O O Hf O Hf Hf O O O Hf Hf O Hf O Hf O O O O O Hf Hf O O O O O Hf O O O O Hf Hf O Hf O O O O O O O Hf Hf Ca O O Bi Bi O Bi Bi Ca O Ca O O O O Ca O O", "tags": "111110011001101000000000011101110111111111001001100110110110101100000001212111111121211212121212122122221121111111212222212221112212211122221222111111111111111111", "positions_angstrom": [[1.635, 9.446, 11.248], [5.214, 3.541, 10.658], [8.079, 9.385, 12.745], [2.204, 7.963, 10.938], [4.254, 0.068, 10.372], [8.188, 0.898, 6.735], [1.486, 5.811, 5.086], [3.17, 10.033, 13.843], [8.401, 6.216, 12.966], [5.612, 6.841, 7.082], [10.018, 4.666, 8.345], [7.877, 2.576, 9.941], [9.409, 6.621, 17.603], [2.063, 1.444, 7.706], [8.824, 9.131, 10.217], [3.98, 1.221, 5.757], [5.26, 0.381, 6.328], [0.76, 6.857, 7.401], [5.217, 0.581, 7.928], [10.128, 4.132, 5.839], [8.543, 2.496, 7.061], [6.962, 6.324, 7.881], [1.515, 7.2, 5.995], [6.756, 0.891, 5.923], [4.861, 9.972, 9.037], [1.701, 6.398, 11.163], [9.397, 2.147, 10.368], [8.741, 1.119, 16.019], [9.312, 0.175, 5.761], [1.597, 5.747, 9.658], [6.037, 6.397, 11.772], [0.216, 6.537, 11.795], [3.102, 7.544, 6.209], [0.189, 9.341, 11.973], [2.537, 10.236, 12.335], [6.273, 1.577, 11.828], [6.292, 9.357, 9.658], [7.906, 6.018, 17.672], [1.531, 10.4, 9.934], [10.286, 1.651, 9.104], [6.521, 5.516, 9.174], [1.253, 1.608, 14.986], [1.259, 4.335, 5.799], [4.125, 8.691, 8.344], [2.731, 5.519, 12.019], [7.865, 5.227, 7.016], [2.407, 1.551, 6.076], [6.255, 5.102, 14.033], [6.979, 5.445, 12.688], [0.943, 5.465, 8.222], [9.067, 4.085, 7.094], [7.772, 9.144, 9.01], [0.511, 6.149, 19.737], [0.387, 9.993, 7.625], [9.194, 9.803, 11.641], [7.439, 4.047, 11.966], [1.448, 0.438, 5.38], [9.208, 0.922, 11.462], [3.487, 8.535, 14.246], [7.754, 7.709, 8.314], [10.198, 3.27, 11.206], [8.077, 10.421, 8.08], [6.696, 2.901, 11.052], [10.017, 6.376, 13.241], [0.643, 8.482, 5.442], [5.111, 9.277, 6.004], [0.287, 9.986, 6.002], [4.492, 8.036, 6.887], [2.027, 2.975, 5.342], [0.948, 0.635, 8.626], [1.867, 4.512, 7.302], [0.139, 5.011, 13.881], [8.333, 9.386, 22.16], [8.43, 9.402, 20.142], [4.452, 9.379, 23.646], [5.991, 2.387, 19.782], [2.142, 9.764, 18.507], [8.24, 4.435, 18.164], [7.577, 2.225, 15.832], [5.243, 7.272, 19.707], [4.39, 3.242, 14.837], [7.06, 9.308, 17.807], [0.498, 0.624, 23.257], [5.388, 4.662, 15.778], [7.218, 0.637, 21.876], [7.173, 7.326, 18.487], [9.05, 1.356, 17.607], [5.75, 0.632, 23.27], [4.042, 7.875, 16.128], [3.09, 5.87, 22.166], [8.096, 10.165, 15.671], [1.643, 9.372, 23.684], [9.082, 9.32, 17.921], [4.452, 5.873, 23.647], [10.133, 1.291, 15.149], [1.644, 5.869, 23.684], [1.307, 2.484, 13.592], [6.897, 5.885, 23.698], [1.647, 2.37, 23.683], [3.425, 4.163, 17.957], [4.502, 4.129, 21.682], [0.5, 7.622, 23.261], [4.498, 0.627, 21.685], [0.499, 4.122, 23.26], [2.262, 2.494, 18.149], [3.359, 9.544, 20.007], [4.455, 2.381, 23.639], [6.008, 5.48, 19.749], [9.692, 0.333, 19.363], [9.549, 7.698, 19.424], [1.794, 2.522, 16.167], [4.868, 0.622, 19.553], [3.412, 5.842, 20.035], [9.762, 4.434, 19.636], [9.745, 0.636, 21.673], [3.341, 2.356, 19.978], [9.75, 7.631, 21.677], [4.502, 7.622, 21.688], [9.702, 9.386, 23.631], [5.749, 4.132, 23.272], [8.335, 5.885, 22.166], [7.011, 5.901, 16.354], [7.22, 7.634, 21.88], [6.898, 2.383, 23.692], [6.895, 9.383, 23.689], [0.552, 9.114, 19.532], [4.752, 4.031, 19.54], [6.36, 0.722, 17.918], [1.971, 0.622, 21.869], [9.704, 5.88, 23.639], [8.791, 2.379, 19.881], [8.333, 2.386, 22.161], [3.088, 9.373, 22.167], [4.311, 7.182, 18.013], [7.363, 2.547, 18.207], [0.86, 3.845, 18.591], [9.747, 4.134, 21.676], [1.976, 7.62, 21.876], [7.22, 4.139, 21.881], [1.972, 4.121, 21.87], [2.399, 8.633, 16.939], [9.706, 2.382, 23.633], [5.751, 7.629, 23.274], [3.088, 2.374, 22.162], [2.576, 4.566, 14.184], [4.542, 0.385, 13.697], [5.78, 8.891, 16.258], [8.12, 8.258, 14.671], [9.755, 3.16, 13.252], [2.116, 0.254, 14.859], [4.776, 5.603, 10.31], [2.091, 5.91, 18.326], [5.276, 1.346, 15.786], [1.004, 0.961, 18.656], [3.976, 1.792, 11.858], [8.58, 5.977, 20.139], [5.774, 3.528, 17.453], [3.867, 5.952, 15.558], [5.82, 9.292, 19.444], [5.906, 9.911, 12.003], [10.097, 7.637, 14.244], [3.6, 0.766, 17.899]]}, "run_times": ["melt and quench of 2 cells with the learned potential PET-MAD, 64 runs (162 atoms): 3,067 to 6,773 s each on 4 vCPUs (AMD EPYC, Intel Xeon).", "r²SCAN relaxation, 128 runs (162 atoms): 112 to 903 s each on 16 vCPUs (AMD EPYC, Intel Xeon).", "HSE06 single point, 4 runs (162 atoms): 463 to 796 s each on 16 vCPUs (AMD EPYC)."]}